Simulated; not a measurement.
{"formula": "Eu5Si3H", "space_group": "I422", "property": "orbital make-up of the electronic states", "method": {"name": "r²SCAN, with Löwdin's projections of the states", "program": "our DFT code", "known_error": "In our tests on 61 crystals, our DFT code and VASP agreed within 0.05 eV on a centre and 1 point on a share nine times in ten, but another choice of orbitals often changes a share by 10 to 60% of itself, and typically moves a centre by 0.1 eV, or by 0.3 for an early metal's d and 0.7 for a metal's p."}, "notes": ["Our DFT code projects the states on free atoms' orbitals, made orthogonal by Löwdin's method, and our own script averages over energy, so counts and shares are approximate.", "A shell's centre is the mean energy of the middle 80% of its filled states, over all its element's atoms, and its marks are the means around their 10% and 90% points. Its count includes its share of the bonds, so a formally empty shell has one too.", "Energies are from the Fermi level, and states are counted down to −12 eV, or −17 for Eu 5d and Si 3p. A shell may have gaps between its marks, so its centre is a mean and needn't be a level. Weight in a distant band can pull a mark far out, and the centre too.", "Densities of states are of both spins, and are converged to about 5%, except beside narrow peaks and in dips. Those at the Fermi level are averaged over about 0.1 eV, so beside a steep edge they take in its tail.", "The rest of the states lies in shells that aren't named, such as most elements' outer s, or in no orbital, as between the atoms. Most metals' empty p shells aren't projected on, so their neighbours' counts and shares take in part of that weight.", "The d shell of Eu is wide enough to take in part of the neighbours' states, so its weight in the filled states and at the Fermi level can be too high.", "These states are calculated without spin–orbit coupling, which would split Eu 4f.", "The remaining notes are on the crystal's structure and ground state.", "r²SCAN can make the volume of a compound of divalent Eu 5% too small.", "r²SCAN puts europium's filled 4f states too high, which often closes a gap.", "r²SCAN can choose the wrong magnetic order in a metal."], "caution": "The crystal's structure or ground state is in some doubt; see the notes after the results.", "values": {"filled_shells": {"Eu 5d": {"electrons_per_atom": 1.5, "centre_eV": -2.23, "lower_mark_eV": -6.6, "upper_mark_eV": -0.4}, "Eu 4f": {"electrons_per_atom": 6.8, "centre_eV": -0.35, "lower_mark_eV": -0.6, "upper_mark_eV": -0.2}, "Si 3p": {"electrons_per_atom": 3.0, "centre_eV": -1.62, "lower_mark_eV": -3.4, "upper_mark_eV": -0.6}, "H 1s": {"electrons_per_atom": 1.1, "centre_eV": -4.18, "lower_mark_eV": -4.6, "upper_mark_eV": -2.5}}, "states_at_the_fermi_level_per_eV_per_atom": 1.05, "mean_states_per_eV_per_atom_in_ranges_from_the_fermi_level": {"−1.5 to 0 eV": 3.13, "−0.3 to 0 eV": 4.94, "0 to 0.3 eV": 0.35, "0 to 1.5 eV": 0.58}, "shares_at_the_fermi_level_percent": {"Eu 4f": 67, "Eu 5d": 16, "Si 3p": 15, "the rest": 2}, "states_at_the_fermi_level_per_eV_per_atom_of_its_element": {"Eu 5d": 0.3, "Eu 4f": 1.28, "Si 3p": 0.47, "H 1s": 0.008}}, "structure": {"cell": {"a": 7.859, "c": 14.661}, "sites": [["Eu", "4e", 0, 0, 0.2431], ["Eu", "16k", 0.1704, 0.3271, 0.3992], ["Si", "2a", 0, 0, 0], ["Si", "2b", 0, 0, 0.5], ["Si", "8j", 0.1088, 0.6088, 0.25], ["H", "4c", 0, 0.5, 0]], "relaxed_in": "r²SCAN", "starting_structure": "a calculated one from the Materials Project"}, "ground_state": {"method": "r²SCAN", "program": "our DFT code", "energy_above_hull_meV_per_atom": 1, "magnetic_order": "antiferromagnetic", "kind_of_order_is_decided_in_this_method": false}, "notes_on_the_results": {"notes": ["Within 1.5 eV of the Fermi level the density of states, per eV and atom and averaged over about 0.1 eV, is highest (11.42) at −0.35 eV. It stays above half of that from −0.47 to −0.18 eV. Within 1.5 eV of the Fermi level it is lowest (0.044) at +0.30 eV.", "The remaining notes are on the crystal's structure and ground state.", "The crystal's relaxation began in space group I4/mcm with 18 atoms in the primitive cell, and didn't keep that symmetry.", "The magnetic order is undecided, since the lowest states are too close to rank with confidence."]}, "run_times": {"this_property": ["Our DFT code, r²SCAN single point with density of states (36 atoms, 75 k-points, 405-point k-mesh for the density of states, spin-polarised): 10 min on 16 vCPUs (AMD EPYC)."]}}